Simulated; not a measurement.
{"formula": "MoN", "space_group": "P6_3mc", "property": "the elastic constants, and the bulk, shear and Young's moduli, in HSE06+D3", "method": {"name": "small strains in HSE06, starting from the crystal as relaxed in HSE06+D3", "program": "dft", "run_in": "HSE06+D3", "as_run": ["There are no elastic constants in HSE06+D3. A strained cell's energy doesn't fit a stress that is linear in the strain, as happens near an instability. That was in r²SCAN+rVV10 at HSE06+D3's lattice, where the cells are first relaxed, so none was run in HSE06+D3."], "in_general": "The crystal is relaxed in HSE06, with D3 dispersion if its ground state is in HSE06+D3 or has layers, chains or molecules, and strained slightly along each independent direction, in its magnetic order. Each cell's atoms are relaxed on a coarse k-mesh, and r²SCAN's change of stress on a fine one corrects for that, except in magnetic, correlated or nearly gapless insulators. The moduli are Hill's means at 0 K. The DFT code relaxes the crystal and each strained cell's atoms, and gives the stresses. Our own scripts combine them and fit the constants."}, "values": {"bulk_modulus_in_HSE06+D3_in_GPa": null, "shear_modulus_in_HSE06+D3_in_GPa": null, "Young's_modulus_in_HSE06+D3_in_GPa": null}, "structure": {"cell": {"a": 5.634, "c": 5.568}, "sites": [["Mo", "2a", 0, 0, 0], ["Mo", "6c", 0.4865, 0.5135, 0.0035], ["N", "2b", "1/3", "2/3", 0.7296], ["N", "6c", 0.1668, 0.8332, 0.2597]], "relaxed_in": "HSE06+D3", "starting_structure": "a measured one from the Crystallography Open Database"}, "notes_on_the_results": {"notes": ["There are no elastic constants in HSE06+D3. A strained cell's energy doesn't fit a stress that is linear in the strain, as happens near an instability. That was in r²SCAN+rVV10 at HSE06+D3's lattice, where the cells are first relaxed, so none was run in HSE06+D3."]}, "run_times": {"this_calculation": ["r²SCAN+rVV10 relaxation in a fixed cell for the elastic constants, 5 runs (16 atoms, 1,100 k-points): from 35 s (5 steps) to 12 min (13 steps) on 16 vCPUs, summing to 27 min."]}}